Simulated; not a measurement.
{"subject": "Segregation of Cl in place of Co to the coincidence interface of Si-terminated CoSi2(111) with Si-terminated 3C-SiC(111)", "series": ["Guests in place of Co at the coincidence interface of Si-terminated CoSi2(111) with Si-terminated 3C-SiC(111), in which the guest changes", "Cl in place of Co at the interfaces of CoSi2 (fluorite), in which the other material or the faces that meet changes"], "method": "Plane-wave PAW r²SCAN, at a cutoff of 510 eV, with no spin–orbit coupling, zero-point energy or entropy. The periodic cell has 212 sites and one guest for every 1.10 nm² of the interface, 11.3 Å from its images. Its size is fixed, and its second interface, whose atoms are held, is 12.5 Å away across the CoSi2. The learned potential PET-MAD proposed forms at the interface from 42 starts. r²SCAN relaxed 5 of those forms, mostly the likeliest to be lowest. The perfect crystal, in a cell of 96 sites, was searched likewise. Throughout, the perfect crystal included, the guest replaces one Co atom. It may prefer another sort of site, which isn't compared here. A guest beside a vacancy wasn't tried, and a large one may lie lower there. Nor was it tried on the sites of the SiC or inside that, where it may lie lower. Relaxations ran to 0.015 eV/Å, looser than the program's default, on 4 k-points with a Gaussian smearing of 0.25 eV. Each energy is a single point on 25 k-points, at a smearing of 0.15 eV, with a search for lower electronic states, extrapolated to no smearing. In those the program solves a few k-points and interpolates to the rest, which isn't its default, and the search's trials take a coarser mesh. The other cells' meshes are about as dense. The other methods are such single points on r²SCAN's lowest structures, scaled to their own volume of CoSi2: PBEsol (390 eV, lengths × 0.9993) and RPBE (390 eV, lengths × 1.0144). Neighbours are an element's atoms up to 1.25 times as far as its nearest. A segregation energy is a form's energy less that of the guest's lowest form in the perfect crystal, so a negative one means that the interface binds it. The perfect crystal's lowest form was also relaxed in r²SCAN in a cell of 324 sites. That changes its lowest energy by -0.15 eV in r²SCAN, and the segregation energies count from there. PBEsol and RPBE take r²SCAN's change. Whether the guest would dissolve or precipitate isn't tested.", "known_errors": "In our tests on 6 cases at interfaces, twice the area moved the lowest segregation energy by 0.04 eV on average (8% of the mean size, and at most 0.11 eV), and the change in the work of separation by 0.07 eV on average (8% of the mean size, and at most 0.18 eV). Harder searches on other potentials found a form over 0.05 eV lower, in the bulk or at the interface, in none of 20 random cases, and on the faces in 4 of 20. None of those tests had a compound wire or SiO2. ", "lab_check": "Too few measurements could be compared to pass or fail our segregation energies at interfaces. Against the only one, a loosely measured enthalpy at Al's interface with Al₂O₃, r²SCAN bound the guest too weakly, by 57% of the measured size.", "clean_interface": {"method": "r²SCAN", "surface_cells_of_wire_and_partner": [9, 13], "angle_between_their_shortest_lattice_vectors_deg": 13.9, "wire_strain_percent": 0, "partner_principal_strains_percent": [1.5, 1.5], "wire_thickness_A": 12.5, "partner_thickness_A": 10.2, "wire_atoms_in_a_full_layer": 27, "wire_atoms_added_at_the_interface": 0, "wires_outer_layers": [{"atoms": 27, "spacing_from_the_partners_first_layer_A": 2.81}], "pairs_across_the_interface": {"Co-C": {"shortest_A": 3.48}, "Co-Si": {"shortest_A": 2.53, "within_2.84_A": {"pairs_per_nm2": 5.4, "mean_A": 2.58}}, "Si-C": {"shortest_A": 2.94}, "Si-Si": {"shortest_A": 2.36, "within_2.66_A": {"pairs_per_nm2": 8.2, "mean_A": 2.46}}}, "a_layer_of_the_wire": "It has 3 planes, over which its values are means. The outermost plane is 2.18 Å from the partner's first layer.", "work_of_separation_J_m2": 2.98, "work_of_parting_one_layer_within_the_wire_J_m2": 3.09, "found_by": "learned potentials' searches over translations and the number of the wire's formula units, with the lowest forms relaxed in r²SCAN. The orientation and termination were chosen, and the interface was kept sharp."}, "doubts": ["Some of these results are doubtful; see the notes after them."], "in_the_perfect_crystal": [{"form": "in place of Co", "r²SCAN": {"site_without_the_guest": {"neighbours": "8 Si at a mean 2.30 Å", "Voronoi_volume_A3": 10.6}, "guest_to_neighbours_A": {"Si": [2.61, 2.61, 2.61, 2.61, 2.61, 2.61, 2.61, 2.61]}, "guest_Voronoi_volume_A3": 15.3, "largest_move_of_the_host_A": 0.31, "guest_Bader_charge_e": -0.88}}], "at_the_interface": [{"form": "in place of Co, 0.7 Å from the plane", "such_places_per_nm2": 2.72, "note": "The guest has moved to a site of the host's other element, or that element has taken its own, so this is more than one defect.", "r²SCAN": {"site_without_the_guest": {"neighbours": "7 Si at a mean 2.26 Å", "Voronoi_volume_A3": 11.5}, "guest_off_that_site_A": 1.8, "guest_to_neighbours_A": {"Si": [2.13, 2.56], "Co": [2.81, 3.03]}, "guest_Voronoi_volume_A3": 18.5, "largest_move_of_the_host_A": 2.35, "guest_Bader_charge_e": -0.82, "segregation_energy_eV": -1.07}}, {"form": "in place of Co, 1.9 Å from the plane", "such_places_per_nm2": 2.72, "r²SCAN": {"site_without_the_guest": {"neighbours": "7 Si at a mean 2.26 Å", "Voronoi_volume_A3": 11.5}, "guest_off_that_site_A": 0.39, "guest_to_neighbours_A": {"Si": [2.32, 2.5, 2.61, 2.64, 2.69, 2.81]}, "guest_Voronoi_volume_A3": 16.5, "largest_move_of_the_host_A": 0.83, "guest_Bader_charge_e": -0.85, "segregation_energy_eV": -0.68}}, {"form": "in place of Co, 0.7 Å from the plane (the roomiest site)", "such_places_per_nm2": 2.72, "r²SCAN": {"site_without_the_guest": {"neighbours": "8 Si at a mean 2.37 Å", "Voronoi_volume_A3": 11.7}, "guest_off_that_site_A": 1.3, "guest_to_neighbours_A": {"Si": [2.25, 2.35, 2.39, 2.54, 2.81], "C": [2.78, 3.18]}, "guest_Voronoi_volume_A3": 15.4, "largest_move_of_the_host_A": 0.52, "guest_Bader_charge_e": -0.96, "segregation_energy_eV": -0.16}}], "lowest_form": {"segregation_energy_eV": {"r²SCAN": -0.68, "PBEsol": -0.71, "RPBE": -0.75}, "agreement": "The methods agree on the sign. In r²SCAN, PBEsol and RPBE the interface binds the guest. They span 0.07 eV, or 9% of the largest."}, "cohesion": {"method": "The cell is parted between its two materials by 13 Å of vacuum, with a dipole correction, and relaxed. The change in the work of separation is the guest's energy on the faces less that in its lowest form at the interface (Rice and Wang's measure), so a positive one strengthens it and a negative one embrittles it. This is ideal brittle parting, with no plasticity, and it matters only as far as the guest gathers there. r²SCAN relaxed 2 of the potential's forms on the faces. The two materials stay joined at the cell's second interface.", "lab_check": "This sort missed its lab check, of the sign of a guest's effect on adhesion. With the guest in the lowest form that counted on either face, r²SCAN (in some cases r²SCAN+rVV10) had the right sign in 12 of 13 cases where it lowers a measured adhesion, and in 6 of 11 where it raises one (3 of 11 before we found values on oxides' faces unsound, and stopped counting them). With the guest kept on the wire's face those were 9 of 13 and 9 of 11. Most of the measurements are loose, and a bare face can be far more reactive than a real one.", "doubts": ["Some of these results are doubtful; see the notes after them."], "with_the_guest_on_the_face_of_the_wire": {"form": "1.8 Å beyond the outermost plane of the face of CoSi2, with one Co site left empty 2.7 Å away", "r²SCAN": {"site_without_the_guest": {"neighbours": "7 Si at a mean 2.29 Å"}, "guest_off_that_site_A": 2.66, "guest_to_neighbours_A": {"Si": [2.1]}, "largest_move_of_the_host_A": 0.2, "guest_Bader_charge_e": -0.76, "change_in_work_function_eV": 0.01, "segregation_energy_eV": -3.9}, "change_in_work_of_separation_eV_per_guest": {"r²SCAN": -3.22, "PBEsol": -2.77, "RPBE": -2.93}, "at_this_coverage": {"r²SCAN": {"J_m2": -0.47, "percent_of_the_clean_work": -15.7}}, "agreement": "The methods agree on the sign. In r²SCAN, PBEsol and RPBE it lowers the work of this parting, which may not be the easiest. They span 0.45 eV, or 14% of the largest."}, "with_the_guest_on_the_face_of_the_other_material": "No form there counted, so there's no value, though that parting may be the easier one.", "notes_on_the_results": {"doubts": ["In r²SCAN, PBEsol and RPBE, on the faces, the cell without the guest is magnetic, and the guest can change its moments."]}}, "structure": {"about": "The lowest form at the interface, relaxed in r²SCAN, in Å, from the guest outwards. The interface is normal to z.", "cell": [[11.276, 0.0, 0.0], [-5.638, 9.765, 0.0], [0.0, 0.0, 22.622]], "atoms": "Cl 0.00 0.00 0.00; Si 2.03 -1.06 0.41; Si -0.04 2.46 0.43; Si -0.16 -2.38 -1.06; Si 1.99 1.29 -1.16; Si -2.05 1.37 -1.06; Si -0.04 0.11 -2.81; Si -2.39 -1.43 0.85; Si -0.82 -1.27 2.69; Si 0.12 1.76 2.67; C 0.54 -0.02 3.21; Si 2.29 -0.57 2.67; Co 1.66 -3.18 -0.03; Co -3.65 0.15 -0.12; Co 3.66 0.12 -0.42; Co 1.76 3.32 -0.43; Co -0.06 -2.05 -3.23; Co -2.03 -3.29 -0.28; Co -1.90 1.21 -3.26; Co -1.94 3.45 -0.05; Co 1.81 1.18 -3.33; Si -2.98 0.93 2.60; C -1.64 2.18 3.21; C -2.50 -0.73 3.39; Si 3.66 -2.07 -1.08; Si 3.67 2.29 0.34; Si -0.22 -4.36 0.46; C -0.26 -3.00 3.22; Si 1.82 -3.16 -2.50; Si -3.76 2.29 0.44; Si -3.88 -2.06 -1.01; Si 1.47 -3.51 2.44; Si -2.00 -3.18 -2.56; Si -3.80 0.10 -2.49; Si 3.74 0.11 -2.66; Si 1.84 -0.99 -4.13; C 1.47 2.97 3.24; Si -1.97 -1.01 -4.11; Si -1.95 3.42 -2.51; Si -0.12 4.56 -1.02; Si 1.81 3.39 -2.66; Si -0.05 2.33 -4.12; Si 3.19 2.44 2.64; C 2.80 -2.32 3.18; C 3.60 0.67 3.24; Si -3.71 -2.04 2.72; Si -2.04 3.90 2.45; Si 0.55 -0.04 5.12; Si -1.54 -4.26 2.61; Co 3.69 -2.06 -3.33; Co -3.83 -2.05 -3.28; Si 3.61 -4.14 0.36; Si 1.09 4.74 2.62; Co -0.08 4.47 -3.28; Si 5.58 -0.80 0.40; Si -1.62 2.21 5.11; Si -2.49 -0.76 5.21; Si -5.63 1.18 -1.00; Si -0.07 -4.22 -4.06; C -4.71 1.45 3.20; Si -0.02 -2.03 -5.54; C -1.17 0.48 5.76; Si 5.33 0.12 2.62; Si -0.28 -3.04 5.10; Si 4.57 -2.87 2.51; Si -3.85 4.45 -0.99; Si 3.71 2.27 -4.11; C -3.26 -3.79 3.28; Si -1.90 1.12 -5.59; Si -3.80 2.27 -4.06; Si 1.83 1.19 -5.62; C 1.01 -1.79 5.72; Si 1.45 2.97 5.13; C 1.87 1.20 5.73; Co 5.45 -3.02 -0.09; Si 2.76 -2.32 5.08; Si 3.60 0.68 5.13; Co -5.63 3.29 -0.06; Si -5.13 3.21 2.47; C -2.01 -2.53 5.74; C -3.78 4.46 3.09; Co -5.66 1.21 -3.28; C -0.30 3.45 5.72; Co -3.82 4.46 -3.27; Co 1.86 -0.94 -6.42; Co -1.87 -1.08 -6.43; Co -0.03 2.25 -6.42; C 5.80 -1.60 3.26; Si 5.57 -3.11 -2.50; Si 3.70 -4.22 -4.09; Si 5.60 -0.96 -4.12; Si -4.67 1.46 5.10; Si 3.78 -2.00 -5.62; Si -5.69 3.36 -2.49; Si -3.81 -2.05 -5.61; C 4.03 -1.07 5.73; Si -0.04 4.43 -5.56; C -3.36 2.71 5.69; C -4.24 -0.29 5.74; Si -3.30 -3.80 5.15; Si -0.05 0.09 -7.25; C 0.15 -4.80 5.70; C 4.94 -4.61 3.17; Co -0.06 -4.18 -6.37; C 2.76 4.21 5.75; C 3.17 -4.08 5.68; Si -3.77 4.46 5.02; Co 3.66 2.28 -6.42; Si -1.19 0.49 7.64; Si 1.87 -3.13 -6.85; Co -3.84 2.24 -6.38; Si -1.94 3.31 -6.85; Si 5.77 -1.58 5.14; Si 0.99 -1.79 7.62; Si 1.86 1.20 7.61; Si -3.81 4.45 -5.53; Si -5.72 1.21 -5.55; Si -3.64 0.09 -7.22; Si 3.75 0.12 -7.25; Si -2.02 -3.26 -7.22; Si 1.82 3.40 -7.24; Si -2.02 -2.53 7.61; Si -0.29 3.47 7.62; C -0.75 -1.25 8.25; C -6.81 3.72 3.22; C 0.14 1.73 8.23; Si 4.91 -4.58 5.07; Si 7.28 -4.31 0.37; Co 3.75 -4.24 -6.40; C 2.28 -0.55 8.22; Co 5.66 -0.87 -6.45; Si 4.02 -1.09 7.62; Si -4.24 -0.29 7.61; Si -3.36 2.71 7.59; C -2.95 0.96 8.22; Si -7.56 4.35 -1.04; C -6.38 1.95 5.73; Si 1.84 -0.87 -8.68; Si 0.07 2.25 -8.68; Si -1.78 -1.28 -8.69; Si 0.15 -4.80 7.60; C 1.44 -3.55 8.22; C 6.22 -3.34 5.71; Si 2.77 4.21 7.63; C 3.17 2.44 8.23; Si 3.17 -4.07 7.59; C -3.78 -2.05 8.14; Si -6.80 3.71 5.11; C -2.05 3.95 8.22; Co -7.58 4.44 -3.34; C -1.58 -4.27 8.22; Si 7.43 -4.21 -4.12; C 1.04 4.70 8.25; Si -5.73 3.40 -6.85; Si 5.55 -3.00 -7.22; Si -3.53 2.20 -8.66; Co -0.06 0.03 -9.66; Co 1.61 -3.17 -8.99; Si 3.66 2.22 -8.68; Si -0.23 -4.40 -8.66; C 4.48 -2.85 8.21; C 5.30 0.16 8.26; Co -1.81 3.60 -8.99; Si -6.38 1.94 7.63; Co -3.22 0.08 -9.62; C -5.08 3.22 8.23; Si 3.69 -3.96 -8.66; Si 0.12 1.72 10.11; Si -0.79 -1.20 10.16; Si 6.21 -3.33 7.59; Si 2.28 -0.56 10.11; Co 3.84 0.13 -9.66; Si -0.17 -2.46 -10.11; Co 1.80 3.45 -9.66; Si -1.70 1.69 -10.16; Si 5.82 -0.71 -8.69; Si -7.65 4.48 -5.61; Co -2.21 -3.60 -9.62; Si 1.86 1.20 -10.28; Si -3.02 0.93 10.11; Co 7.35 -4.21 -6.45; C 0.57 0.02 10.79; Si 1.46 -3.53 10.12; Si 3.21 -2.13 -10.16; Si 3.18 2.45 10.11; Si -3.78 -2.05 9.99; C -1.65 2.15 10.65; Co -5.51 3.18 -8.99; Si -2.05 3.92 10.12; Si -3.78 -2.05 -10.18; Si -1.58 -4.20 10.11; C -2.60 -0.78 10.72; C -0.26 -2.93 10.68; Si -0.30 4.79 -10.11; Si 1.10 4.69 10.16; C 2.80 -2.31 10.65; C 1.48 2.91 10.79; Co 5.37 -2.63 -9.62; C 3.52 0.68 10.79; Si 5.26 0.12 10.16; Si 4.53 -2.88 10.11; Si -5.23 1.28 -10.11; Si -3.78 4.46 -9.93; Si -5.12 3.23 10.12; C -4.78 1.44 10.68; C -3.27 -3.70 10.72; Si 7.17 -4.17 -8.69; C -3.78 4.46 10.76; C 5.81 -1.67 10.72; C 4.97 -4.66 10.68; Si -7.21 4.04 -10.16; C -6.85 3.77 10.65"}, "notes_on_the_results": {"doubts": ["A form at the interface that relaxed about 0.4 eV lower isn't counted, since in it the guest or a host's atom moved to the other element's site."]}, "run_times": ["relaxations with the learned potential PET-MAD, which propose the guest's sites, 3 runs (96 to 212 atoms): 84 to 935 s each on 16 vCPUs (AMD EPYC, Intel Xeon).", "r²SCAN relaxation, 14 runs (96 to 212 atoms): 48 to 1,510 s each on 8 vCPUs (AMD EPYC, Intel Xeon).", "r²SCAN single point, with a search for lower electronic states, in the DFT code, 4 runs (96 atoms): 340 to 477 s each on 8 vCPUs (AMD EPYC).", "PBEsol stresses of the perfect crystal, for its lattice, in the DFT code (3 atoms): 6 s on 16 vCPUs (AMD EPYC).", "PBEsol single point, with a search for lower electronic states, in the DFT code, 2 runs (96 atoms): 176 to 221 s each on 8 vCPUs (AMD EPYC).", "RPBE stresses of the perfect crystal, for its lattice, in the DFT code (3 atoms): 6 s on 16 vCPUs (AMD EPYC).", "RPBE single point, with a search for lower electronic states, in the DFT code, 2 runs (96 atoms): 163 to 262 s each on 8 vCPUs (AMD EPYC).", "r²SCAN single point, with a search for lower electronic states, in the DFT code (212 atoms): 862 s on 16 vCPUs (AMD EPYC).", "r²SCAN single point, with a search for lower electronic states, in the DFT code, 7 runs (212 atoms): 30 to 103 s each on one H200.", "PBEsol single point, with a search for lower electronic states, in the DFT code, 3 runs (212 atoms): 22 to 23 s each on one H200.", "PBEsol single point, with a search for lower electronic states, in the DFT code (212 atoms): 337 s on 16 vCPUs (AMD EPYC).", "RPBE single point, with a search for lower electronic states, in the DFT code, 3 runs (212 atoms): 20 to 29 s each on one H200.", "RPBE single point, with a search for lower electronic states, in the DFT code (212 atoms): 403 s on 16 vCPUs (AMD EPYC).", "r²SCAN relaxation (212 atoms): 798 s on 16 vCPUs (AMD EPYC).", "r²SCAN relaxation, 5 runs (212 atoms): 20 to 23 s each on one H200.", "r²SCAN relaxation (324 atoms): 11 s on one H100.", "r²SCAN single point, with a search for lower electronic states, in the DFT code, 2 runs (324 atoms): 81 to 82 s each on one H100."]}